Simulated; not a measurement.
{"conductor": "Al3Sc (L12)", "boundary": "Σ11 (113)[1-10] symmetric tilt boundary", "disorientation_deg": 50.5, "guest": "Cu in place of Sc", "series": ["The resistance that guests add to the Σ11 (113)[1-10] symmetric tilt boundary of Al3Sc (L12)", "The resistance that Cu adds to conductors' grain boundaries"], "method": "Landauer transmission at zero bias between two semi-infinite perfect crystals, from plane-wave PAW DFT in our DFT code, in r²SCAN, PBEsol and LAK (the meta-GGA of Lebeda, Aschebrock and Kümmel), all on one structure. The junction's potential comes from a slab of 156 atoms, with about 15 Å or more of each crystal, k-points that span 38 Å or more, a Gaussian smearing of 0.1 eV and no search for lower electronic states. Each crystal's potential comes from a bulk run of its own. The plane waves fade out smoothly around 450 eV in r²SCAN, 360 eV in PBEsol and 570 eV in LAK. The conductance per area, G, is averaged over the electrons' energies at 300 K, with the atoms at rest, and is summed over 669 inequivalent k-points in r²SCAN, which the program refined. With G₁ and G₂ the perfect crystals' ballistic conductances, the specific resistance is 1/G − (1/G₁ + 1/G₂)/2, a formula that takes the arriving electrons' directions to be randomised. 1 fΩ m² is 10⁻¹⁵ Ω m². Those sizes and methods are of the cell with 1.81 guests per nm². The clean boundary has the same cutoffs, in its own repeat.", "structure_found_by": "The clean boundary is flat, ordered and at 0 K. 1,468 trials on interatomic potentials, ranked by the learned potential PET-MAD, proposed its forms, at the crystal's own composition. r²SCAN relaxed the best in a periodic bicrystal, whose boundaries are about 14 Å apart, and this is the lowest that ended soundly, or the simplest that ties with it. It was then set between two perfect crystals at r²SCAN's lattice, which were held at the offset of that bicrystal's grains, and r²SCAN relaxed the 19 Å between them again, in a slab with about 7 Å or more of each. At 0.9 guests per nm², a learned potential proposed the guest's sites, r²SCAN relaxed 5 of them, and the lowest sound one was taken. Each denser cell starts from that site in a smaller repeat, with no new search, so it needn't be the lowest form at its coverage, and whether it would form wasn't calculated. Every cell was relaxed as a bicrystal with guests at one of its two boundaries, whose grains could part and slide, and then between perfect crystals as the clean one was. The guests are an ordered array, and not a random one. The dilute guest had no moment over 0.1 μB, so no cell has spin.", "tests": "On 15 ordered grain boundaries in 11 conductors, 25 Å of each crystal in the slab changed the resistance by at most 0.5%. Relaxing a region about 10 Å thicker around each of those boundaries changed its resistance by at most 2%. As a second code, SIESTA with TBtrans repeated 200 of our smaller ordered boundaries in PBEsol, on the same structures and by the same formula. Of those, 95 had a guest, and 183 were drawn at random. It gave no result on 2 more. Our DFT code's whole resistance differed from SIESTA's by a median 1.3%, and by at most 20%. In seven null tests, in which the guest was the host's own atom in a shaken supercell, the resistance came within 1.5% of the clean boundary's, and our margin for a real change is twice that. Without the refined run, what the guests add in the main method moved by a median 0.2% of the clean boundary's resistance, and by at most 3%, in 51 cells of 19 cases. A null test at copper's coherent twin was then 3.6% off, so without that run the margin is 7% at a boundary that reflects under a tenth.", "lab_check": "We found no usable measurement of what a known amount of an impurity adds to a boundary's resistance. On elemental metals' clean boundaries this method missed its lab check, as in earlier studies, since real polycrystals resisted up to several times as much.", "the_dilute_site": {"about": "In r²SCAN, PBEsol and RPBE, on r²SCAN's structures, scaled to each method's lattice, at a fixed length and at 0 K. A negative energy favours the boundary over the guest's lowest such site in the bulk. In 20 tests, twice the area moved such an energy by about 0.04 eV on average (3 to 6% of the mean size), and by 0.2 eV at most. The lab check above isn't of these energies.", "sort": "in place of Sc", "distance_from_the_boundary's_plane_A": 1.59, "segregation_energy_eV": {"r²SCAN": -1.12, "PBEsol": -1.0, "RPBE": -0.92}}, "by_coverage": [{"guests_per_nm2": 0.9, "guests'_spacing_along_their_rows_and_between_those_A": [10.0, 11.1], "doubts": ["Some of these results are doubtful; see the notes after them."], "results": {"r²SCAN": {"specific_resistance_fOhm_m2": 1.58, "conductance_per_fOhm_m2": 0.3004, "perfect_crystal's_ballistic_conductance_per_fOhm_m2": 0.572, "percent_of_channels_reflected": 47.5, "program's_estimate_of_the_k_sum's_error_in_the_conductance_percent": 0.9}, "PBEsol": {"specific_resistance_fOhm_m2": 1.57, "conductance_per_fOhm_m2": 0.3024, "perfect_crystal's_ballistic_conductance_per_fOhm_m2": 0.575, "percent_of_channels_reflected": 47.4, "program's_estimate_of_the_k_sum's_error_in_the_conductance_percent": 0.8}, "LAK": {"specific_resistance_fOhm_m2": 1.61, "conductance_per_fOhm_m2": 0.2976, "perfect_crystal's_ballistic_conductance_per_fOhm_m2": 0.571, "percent_of_channels_reflected": 47.9, "program's_estimate_of_the_k_sum's_error_in_the_conductance_percent": 0.8}}, "clean_boundary's_specific_resistance_fOhm_m2": {"r²SCAN": 1.74, "PBEsol": 1.71, "LAK": 1.78}, "added_resistance_fOhm_m2": {"r²SCAN": -0.16, "PBEsol": -0.15, "LAK": -0.17}, "added_as_percent_of_the_clean": {"r²SCAN": -9, "PBEsol": -9, "LAK": -9}, "agreement": "All 3 methods with a value have it lower the resistance, by 9%.", "in_r²SCAN": {"guest's_neighbours_within_1.25_times_its_shortest_bonds_A": {"Al": [2.41, 2.6, 2.6, 2.71, 2.71, 2.75, 2.76, 3.13], "Sc": [2.86]}, "widening_over_the_clean_boundary_A": -0.07, "grains'_slide_from_the_start_A": 0.02, "largest_change_in_a_distance_under_3.5_A_from_the_start_A": 0.01, "guest's_Bader_charge_e": -1.3}, "notes_on_the_results": {"doubts": ["In r²SCAN and PBEsol and LAK this cell or the clean one lacks the second, refined self-consistent run, so their difference is less sure."]}}, {"guests_per_nm2": 1.81, "guests'_spacing_along_their_rows_and_between_those_A": [5.8, 9.6], "doubts": ["Some of these results are doubtful; see the notes after them."], "results": {"r²SCAN": {"specific_resistance_fOhm_m2": 1.54, "conductance_per_fOhm_m2": 0.304, "perfect_crystal's_ballistic_conductance_per_fOhm_m2": 0.572, "percent_of_channels_reflected": 46.9, "program's_estimate_of_the_k_sum's_error_in_the_conductance_percent": 0.6}, "PBEsol": {"specific_resistance_fOhm_m2": 1.56, "conductance_per_fOhm_m2": 0.3034, "perfect_crystal's_ballistic_conductance_per_fOhm_m2": 0.575, "percent_of_channels_reflected": 47.2, "program's_estimate_of_the_k_sum's_error_in_the_conductance_percent": 0.6}, "LAK": {"specific_resistance_fOhm_m2": 1.54, "conductance_per_fOhm_m2": 0.3038, "perfect_crystal's_ballistic_conductance_per_fOhm_m2": 0.571, "percent_of_channels_reflected": 46.8, "program's_estimate_of_the_k_sum's_error_in_the_conductance_percent": 0.6}}, "clean_boundary's_specific_resistance_fOhm_m2": {"r²SCAN": 1.74, "PBEsol": 1.71, "LAK": 1.78}, "added_resistance_fOhm_m2": {"r²SCAN": -0.2, "PBEsol": -0.16, "LAK": -0.24}, "added_as_percent_of_the_clean": {"r²SCAN": -11, "PBEsol": -9, "LAK": -13}, "agreement": "All 3 methods with a value have it lower the resistance, by 9% to 13%.", "in_r²SCAN": {"guest's_neighbours_within_1.25_times_its_shortest_bonds_A": {"Al": [2.5, 2.56, 2.57, 2.78, 2.79, 2.9, 2.91, 2.92, 2.94], "Sc": [2.87]}, "widening_over_the_clean_boundary_A": -0.16, "grains'_slide_from_the_start_A": 0.16, "largest_change_in_a_distance_under_3.5_A_from_the_start_A": 0.21, "guest's_Bader_charge_e": -1.13}, "notes_on_the_results": {"doubts": ["In r²SCAN and PBEsol and LAK this cell or the clean one lacks the second, refined self-consistent run, so their difference is less sure."]}}], "the_boundary": {"about": "In r²SCAN, for the clean boundary in the periodic bicrystal. A bond joins unlike atoms within 3.61 Å. An atom is disturbed if its neighbours lie, as a root mean square, over a tenth of the shortest bond from their places in either grain.", "lattice_constants_A": [4.087, 4.087, 4.087], "energy_J_m2": 0.538, "excess_volume_A3_per_A2": 0.29, "repeat's_area_A2": 55.4, "the_boundary's_plane_is": "a mirror", "disturbed_atoms_per_nm2": 21.7, "net_bonds_missing_per_nm2": 7.2, "shortest_distances_A": {"bicrystal": {"Al–Al": 2.71, "Al–Sc": 2.82, "Sc–Sc": 2.94}, "bulk": {"Al–Al": 2.89, "Al–Sc": 2.89, "Sc–Sc": 4.09}}}, "structure_at_1.81_guests_per_nm2": {"guest's_place_among_the_atoms_between_counted_from_0": 24, "repeat_in_the_plane_A": [[5.7793, 0.0, 0.0], [2.8897, 9.584, 0.0]], "lower_crystal": {"fills_the_heights_below_A": 4.46, "vectors_A": [[5.7793, 0.0, 0.0], [2.8897, 9.584, 0.0], [2.8897, 2.6138, 1.2322]], "atoms_A": [["Sc", 7.225, 3.042, 3.844], ["Al", 5.78, 3.477, 6.308], ["Al", 8.669, 3.477, 6.308], ["Al", 7.225, 5.656, 5.076]]}, "atoms_between_A": [["Al", 2.89, 0.86, 5.074], ["Al", 5.78, 0.86, 5.074], ["Al", 7.225, 5.65, 5.089], ["Sc", 4.335, 5.645, 5.079], ["Al", 5.781, 3.469, 6.323], ["Al", 2.889, 3.469, 6.323], ["Al", 4.335, 8.266, 6.298], ["Sc", 7.225, 8.264, 6.316], ["Al", 5.776, 6.077, 7.548], ["Al", 2.894, 6.077, 7.548], ["Sc", 1.445, 1.291, 7.536], ["Al", 4.335, 1.3, 7.563], ["Al", 2.888, 8.696, 8.756], ["Al", 5.783, 8.696, 8.756], ["Sc", 4.335, 3.915, 8.819], ["Al", 1.445, 3.888, 8.83], ["Sc", 7.225, 6.511, 9.982], ["Al", 2.886, 1.735, 10.024], ["Al", 4.336, 6.494, 10.039], ["Al", 5.781, 1.735, 10.029], ["Sc", 4.336, 9.13, 11.149], ["Al", 7.226, 9.129, 11.216], ["Al", 5.747, 4.292, 11.364], ["Al", 2.924, 4.292, 11.364], ["Cu", 4.32, 1.871, 12.136], ["Al", 2.885, 7.047, 12.418], ["Al", 5.787, 7.047, 12.418], ["Al", 1.445, 2.196, 12.498], ["Al", 0.026, 0.087, 13.686], ["Al", 2.866, 0.086, 13.688], ["Al", 4.336, 5.038, 13.764], ["Sc", 7.226, 4.901, 13.794], ["Sc", 4.336, 2.332, 14.974], ["Al", 5.761, 7.138, 15.096], ["Al", 2.912, 7.138, 15.096], ["Al", 1.446, 2.32, 15.151], ["Al", 7.226, 9.281, 16.225], ["Al", 2.903, 4.503, 16.255], ["Al", 5.77, 4.503, 16.256], ["Sc", 4.337, 9.302, 16.324], ["Al", 2.911, 1.878, 17.508], ["Al", 5.762, 1.878, 17.508], ["Al", 4.336, 6.672, 17.52], ["Sc", 7.226, 6.668, 17.525], ["Al", 1.447, 4.048, 18.727], ["Sc", 4.336, 4.06, 18.736], ["Al", 2.887, 8.853, 18.752], ["Al", 5.786, 8.853, 18.752], ["Sc", 1.447, 1.448, 19.98], ["Al", 4.336, 1.448, 19.987], ["Al", 5.783, 6.237, 19.983], ["Al", 2.89, 6.237, 19.983], ["Al", 5.786, 3.628, 21.213], ["Al", 2.887, 3.628, 21.213], ["Al", 4.336, 8.419, 21.218], ["Sc", 7.226, 8.42, 21.217], ["Al", 2.89, 1.015, 22.451], ["Al", 5.783, 1.015, 22.451], ["Al", 7.226, 5.809, 22.446], ["Sc", 4.336, 5.805, 22.447]], "upper_crystal": {"fills_the_heights_above_A": 23.069, "vectors_A": [[-5.7793, 0.0, 0.0], [-2.8897, -9.584, 0.0], [-2.8897, -2.6138, 1.2322]], "atoms_A": [["Sc", 7.226, 6.684, 17.524], ["Al", 8.671, 6.248, 19.989], ["Al", 5.781, 6.248, 19.989], ["Al", 7.226, 4.07, 18.757]]}}, "run_times": ["r²SCAN relaxation between two leads, in our DFT code (108 atoms): 16 s on one H200.", "r²SCAN relaxation of a bicrystal and its third vector, in our DFT code, 4 runs (88 to 176 atoms): 26 to 94 s each on 32 vCPUs (AMD EPYC, AMD EPYC 9755).", "r²SCAN relaxation between two leads, in our DFT code, 2 runs (108 to 216 atoms): 62 to 934 s each on 32 vCPUs (AMD EPYC, Intel Xeon).", "r²SCAN transmission in our DFT code (312 atoms): 393 s on one H100.", "PBEsol transmission in our DFT code (312 atoms): 282 s on one H100.", "LAK transmission in our DFT code (312 atoms): 546 s on one H100.", "r²SCAN transmission in our DFT code, 2 runs (156 atoms): 808 to 1,281 s each on 32 vCPUs (AMD EPYC).", "PBEsol transmission in our DFT code, 2 runs (156 atoms): 564 to 1,065 s each on 32 vCPUs (AMD EPYC).", "LAK transmission in our DFT code, 2 runs (156 atoms): 2,196 to 3,569 s each on 32 vCPUs (AMD EPYC 9755, Intel Xeon)."]}